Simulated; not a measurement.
{"formula": "LaAc4N5", "space_group": "I4", "property": "relaxed structure and formation energy", "method": {"name": "r²SCAN", "program": "dft", "known_error": "On compounds other than oxides and halides in our tests, it missed measured formation enthalpies by 0.06 eV per atom and volumes by 1.6% on average."}, "notes": ["The values with spin–orbit coupling rest on a further run, with no atom moved. All the others leave it out.", "The hull is built from a list of measured and predicted phases of these elements, in the same method. Most of those were relaxed by a learned potential and then loosely by DFT, which in a few left the potential's cell as it was.", "A label such as N1 counts that element's sites, in the structure's order.", "The formation energy is relative to double hcp La, fcc Ac and N₂ molecules.", "Actinium has no stable isotope, so this crystal is radioactive."], "caution": "Some of these results are doubtful; see the notes after them.", "values": {"formation_energy_eV_per_atom": -1.347, "energy_above_hull_meV_per_atom": 0, "cohesive_energy_eV_per_atom": 5.54, "band_gap_eV": 0.21, "gap_is_direct": false, "least_direct_gap_eV": 0.6, "density_g_per_cm3": 8.88, "volume_Å3_per_atom": 20.89, "magnetic_order": "none", "formation_energy_with_spin_orbit_eV_per_atom": -1.349, "band_gap_with_spin_orbit_eV": 0.17, "least_direct_gap_with_spin_orbit_eV": 0.31, "dimensions_of_bonding": 3, "is_polar": true, "nearest_neighbours_Å": {"La–N": 2.39, "Ac–N": 2.57}, "neighbours": {"La": "6 N (1 at 2.39, 4 at 2.66 and 1 at 3.46 Å) and 12 Ac (4 at 3.77, 4 at 3.95 and 4 at 3.97 Å) [LaN₆ octahedron, uneven bonds, angles 82 to 98°]", "Ac": "6 N (5 at 2.57 to 2.76 and 1 at 3.28 Å), 3 La (1 at 3.77, 1 at 3.95 and 1 at 3.97 Å) and 9 Ac at 3.78 to 3.97 Å [AcN₆ octahedron, uneven bonds, angles 78 to 100°]", "N1": "2 La at 2.39 and 3.46 Å and 4 Ac at 2.72 Å", "N2": "5 Ac (4 at 2.57 to 2.76 and 1 at 3.28 Å) and 1 La at 2.66 Å"}, "lowest_mixture_of_other_formulas": [{"formula": "AcN", "space_group": "P6_3mc", "share_of_atoms": 0.8, "formation_energy_eV_per_atom": -1.291, "structure_is_from": "the Materials Project"}, {"formula": "LaN", "space_group": "I4mm", "share_of_atoms": 0.2, "formation_energy_eV_per_atom": -1.531, "structure_is_from": "our own calculations"}], "energy_above_that_mixture_meV_per_atom": -8}, "structure": {"cell": {"a": 8.453, "c": 5.848}, "sites": [["La", "2a", 0, 0, 0], ["Ac", "8c", 0.102, 0.2992, 0.5031], ["N", "2a", 0, 0, 0.591], ["N", "8c", 0.0966, 0.2957, 0.064]], "relaxed_in": "r²SCAN", "before_relaxation": {"source": "a calculated one from the Alexandria database", "space_group": "I4", "cell": {"a": 8.445, "c": 5.883}, "sites": [["La", "2a", 0, 0, 0], ["Ac", "8c", 0.102, 0.2992, 0.5026], ["N", "2a", 0, 0, 0.5926], ["N", "8c", 0.0966, 0.2955, 0.0656]]}}, "notes_on_the_results": {"notes": ["DFT reaches this structure both by itself and after a learned potential has taken the relaxation's first steps. No distortion of lower symmetry was looked for, except any that an order of spins or orbitals brings, so the crystal may be unstable against one.", "With a gap as narrow as this crystal's, r²SCAN can put the wrong valley lowest, as it does in Ge.", "Through its 6 N, La shares edges with 12 Ac, and corners with 2 La (La–N–La 180°) and 4 Ac. Through its 6 N, Ac shares edges with 3 La and 9 Ac, and corners with 1 La and 5 Ac (Ac–N–Ac 158 to 178°).", "The LaN in the mixture lies 12 meV per atom below a measured form, which is in space group Fm-3m (COD 1537959).", "Another structure of this formula, one built by analogy with a form of CeU₄N₅, in space group R-3m, lies 24 meV per atom above the crystal.", "No moments survive from a start with parallel spins.", "The band gap is indirect, from the zone-boundary point k = (0.5, 0.5, 0) to the zone-boundary point k = (1, 0, 0). The least direct gap lies at the zone-boundary point k = (1, 0, 0). Here k is in the reciprocal axes of the conventional cell.", "In r²SCAN, a gap as narrow as this crystal's is often half the real one, or less."]}, "run_times": {"relaxation_and_ground_state": ["The learned potential PET-MAD, first guess at the structure, which DFT may not use (10 atoms): 10 s on 4 vCPUs (AMD EPYC).", "r²SCAN single point, 7 runs (10 atoms): from 12 s (81 k-points, light settings) to 71 s (45 k-points, spin-polarised) on 4 vCPUs (Intel Xeon), summing to 4.8 min.", "r²SCAN relaxation (10 atoms, 180 k-points, 15 steps): 91 s on 16 vCPUs (AMD EPYC).", "r²SCAN relaxation, 2 runs (10 atoms): 45 s (96 k-points, 2 steps) and 58 s (45 k-points, 5 steps) on 4 vCPUs (Intel Xeon).", "r²SCAN single point with band energies (10 atoms, 108 k-points, bands at 107 k-points): 11 s on 16 vCPUs (AMD EPYC).", "r²SCAN single point with band energies (10 atoms, 108 k-points, bands at 14 k-points): 33 s on 4 vCPUs (Intel Xeon).", "r²SCAN+SOC single point with band energies (10 atoms, 81 k-points, bands at 10 k-points): 41 s on 16 vCPUs (Intel Xeon).", "Together these used 67 vCPU-minutes."]}}